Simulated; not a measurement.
{"fragment": "NH2NH", "formula": "H3N2", "covered_by": "hfac*, 3 in the cell, or 1.9 a nm²", "abbreviations": {"hfac": "hexafluoroacetylacetonate, C5HO2F6"}, "face": "Ir(111)", "about": "Part of a network of reactions for the thermal atomic layer deposition of Ir on itself. The slab was cut from the crystal at rev-vdW-DF2's lattice (a = 3.859 Å), and is 11.1 Å thick, with its lowest 67% of atoms held. In rev-vdW-DF2's tests of this slab with Cl, CO and an adatom, a finer k-mesh than the energies' moved an energy of adsorption by up to 0.02 eV (1.0%), a wider cell (where the site was the same) by 0.05 eV (2.3%), and more held layers by 0.06 eV (2.9%), where the percentages are of those energies' mean size.", "method": "Plane-wave PAW DFT in our DFT code. rev-vdW-DF2 made the structures and vibrations, from starts that learned potentials proposed, and r²SCAN+rVV10, optB88-vdW and RPBE are single points on those structures. optB88-vdW is close kin to rev-vdW-DF2, so their agreement shows little. RPBE has no dispersion, so it binds large fragments too weakly, to the slab and to each other. A star marks what is adsorbed. Energies are electronic, with no zero-point energy unless they say so. PET-MAD ran with D3 dispersion. The slab is Ir150, with its lowest 100 atoms held, in a cell of 1.61 nm² by 30 Å, with a dipole correction. Its k-mesh is 2×2 shifted for structures and 3×3 shifted for energies, which are extrapolated from a Gaussian smearing of 0.2 eV. Each energy had a search for lower electronic states. rev-vdW-DF2's also tested for a magnet, and the other methods have spin only where it found one. In a bond or a structure the slab's atoms are marked (s) and the layer's (l), and z is from the slab's highest atom under the layer alone. Atoms count as bonded within 1.22 times the sum of their covalent radii plus 0.1 Å, and hollows of different stacking aren't told apart. Wavenumbers are with the slab held still, so by the reduced mass the stretch of a bond to one of its atoms is too low, by up to about half where that atom is much the lighter. The layer is held still too, so the stretch of a heavy atom's bond to one of its light atoms can be several times too low. The layer's copies are spectators, and whatever the equation names is added to them. Every structure has that same count, which stay whole on the slab but are arranged anew, and its energy is taken against the layer alone, as its own search arranged it, which needn't be the lowest way. What is added can squeeze the spectators into the rest of a small cell, which can cost more than on a wide face at this coverage. Only a metal atom that is added, bare or in a complex, may bond to spectators, and not if one of its ligands is their like. Any other bond to one counts as another species, and so as another step. Whether such a layer would form, or last at a process's temperature, isn't tested here.", "the_layer_alone_in_rev-vdW-DF2": {"copies_by_their_bonds": {"C to 1 Ir (×2); O to 1 Ir (×2)": 3}}, "known_errors": ["Against 9 binding energies of H, O and small molecules on Ru, Rh and Ir, derived from measurements, the mean absolute error was 0.33 eV (29% of the mean size) in rev-vdW-DF2, 0.49 (43%) in r²SCAN+rVV10, 0.33 (29%) in optB88-vdW and 0.29 (25%) in RPBE. In rev-vdW-DF2, all of them were too strong. RPBE's error is mostly that of NH₃ and two alkanes, which it binds too weakly or not at all. In rev-vdW-DF2, 7 differences between them of over 0.2 eV (0.61 on average) were 25% off, and 100% had the right sign. So rev-vdW-DF2 missed our pass mark (0.2 eV and 25%, with differences under 50% off and 85% right in sign). Trends between faces are barely tested. No measured case had a halogen, a precursor or a large ligand, or was on Mo or a compound.", "That check is of clean faces. Among spectators only two values were checked, water's binding among O on Ru and CO's barrier to burning among O on Rh (with 0.44 of a layer, against the measured 0.5), and the mean absolute error was 0.18 eV (20% of the mean size) in rev-vdW-DF2, 0.33 (37%) in r²SCAN+rVV10, 0.18 (21%) in optB88-vdW and 0.27 (30%) in RPBE. These are too few for a pass.", "A lower arrangement may exist. A fragment that is no step's reactant has seldom had such a start.", "Of 161 random states and tops on covered faces, a search twice as long from another seed found one lower by over 0.1 eV for 29 (18%), by 1.12 eV at most, and only a higher one for 25. It found one for 1 of the 2 that had none.", "In 14 random cases with no spin in the narrower cells, VASP's r²SCAN+rVV10 gave the saddles' heights over their two ends within 0.008 eV of this program's on average (1.0% of their mean size), and 0.04 eV at worst."], "search": "The learned potential PET-MAD relaxed 73 starts, and then 48 changes to the lowest. Another learned potential relaxed the lowest again. DFT relaxed 4 of the proposed structures.", "reaction": "2 NH3(g) → NH2NH* + 1.5 H2(g)", "its_energy_eV": {"covered": {"rev-vdW-DF2": 0.1, "r²SCAN+rVV10": 0.01, "optB88-vdW": 0.11, "RPBE": 1.38, "range": "1.37 eV, 343% of their mean size (0.10 eV without RPBE)", "signs": "too near zero to tell"}, "clean": {"rev-vdW-DF2": 0.34, "r²SCAN+rVV10": 0.27, "optB88-vdW": 0.41, "RPBE": 1.41}}, "rise_from_the_clean_face_eV": {"rev-vdW-DF2": -0.24, "r²SCAN+rVV10": -0.27, "optB88-vdW": -0.29, "RPBE": -0.03, "range": "0.26 eV, 125% of their mean size (0.05 eV without RPBE)", "signs": "too near zero to tell"}, "in_rev-vdW-DF2": {"bonded": "N to 2 Ir; N to 1 Ir", "bonded_on_the_clean_face": "N to 2 Ir; N to 1 Ir", "bonds_to_the_slab_Å": {"N1–Ir(s)": [2.1, 2.11], "N3–Ir(s)": [2.15]}, "own_bonds_Å": {"N1–H2": 1.03, "N1–N3": 1.45, "N3–H4": 1.03, "N3–H5": 1.03}, "bader_charge_e": -0.04, "bader_charges_e": {"N1": -0.64, "H2": 0.41, "N3": -0.65, "H4": 0.42, "H5": 0.42}, "work_function_eV": {"the_layer_alone": 6.14, "with_it": 5.72}, "wavenumbers_cm-1": "218 266 369 417 531 706 761 916 1095 1201 1296 1550 3269 3313 3360", "to_the_nearest_spectators_Å": ["H4–F(l) 2.33", "H2–F(l) 2.68", "N1–F(l) 3.32"], "structure_Å": "N1 0.00 0.00 1.55; H2 0.00 0.64 2.36; N3 -0.01 -1.40 1.93; H4 0.83 -1.64 2.47; H5 -0.86 -1.63 2.46; Ir(s) -1.35 0.27 -0.05; Ir(s) 1.35 0.26 -0.04; Ir(s) -0.01 -2.18 -0.07; F(l) 1.90 -3.57 3.22; F(l) 1.60 2.62 3.19; F(l) -2.72 1.25 2.99"}, "notes": ["Some of the clean face's values are from a cell of another width."], "run_times": ["a search for a fragment's layers with the learned potential PET-MAD (234 atoms): 5,997 s on 16 vCPUs (AMD EPYC).", "anneals by molecular dynamics, and relaxations with a learned potential, and not DFT (192 atoms): 169 s on one shared H100.", "relaxations with a learned potential, and not DFT, 2 runs (192 to 197 atoms): 2 to 3 s each on one shared H100.", "rev-vdW-DF2 relaxation of a slab in our DFT code, 8 runs (192 to 197 atoms): 476 to 1,077 s each on 16 vCPUs (AMD EPYC, Intel Xeon).", "a run of our DFT code that needed more memory, 3 runs (192 to 197 atoms): 425 to 678 s each on 16 vCPUs (AMD EPYC, Intel Xeon).", "a run of our DFT code that needed more memory (192 atoms): 1,212 s on 32 vCPUs (AMD EPYC).", "rev-vdW-DF2 single point on a slab in our DFT code, with a search for lower electronic states (192 atoms): 1,584 s on 60 vCPUs (Intel Xeon).", "a search for a fragment's poses with the learned potential PET-MAD (155 atoms): 310 s on 16 vCPUs (Intel Xeon).", "a search for a fragment's poses among spectators with the learned potential PET-MAD (197 atoms): 949 s on 16 vCPUs (AMD EPYC).", "rev-vdW-DF2 single point on a slab in our DFT code, with a search for lower electronic states, 2 runs (192 to 197 atoms): 764 to 1,171 s each on 32 vCPUs (AMD EPYC).", "r²SCAN+rVV10 single point on a slab in our DFT code, with a search for lower electronic states, 2 runs (192 to 197 atoms): 890 to 1,039 s each on 16 vCPUs (AMD EPYC, Intel Xeon).", "optB88-vdW single point on a slab in our DFT code, with a search for lower electronic states, 2 runs (192 to 197 atoms): 357 to 678 s each on 16 vCPUs (AMD EPYC, Intel Xeon).", "RPBE single point on a slab in our DFT code, with a search for lower electronic states, 2 runs (192 to 197 atoms): 304 to 458 s each on 16 vCPUs (AMD EPYC, Intel Xeon).", "rev-vdW-DF2 single point on a slab in our DFT code, with a search for lower electronic states (192 atoms): 203 s on 16 vCPUs (AMD EPYC).", "rev-vdW-DF2 force constants of an adsorbate by finite differences in our DFT code (197 atoms): 3,589 s on 16 vCPUs (Intel Xeon)."]}